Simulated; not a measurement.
{"formula": "PtSi", "space_group": "Pnma", "property": "relaxed structure and ground state", "method": {"name": "r²SCAN", "program": "VASP 6.6.1", "in_general": "The crystal is relaxed with density functional theory in VASP, a plane-wave PAW code, using r²SCAN, a meta-GGA functional, with spin. DFT starts from a learned potential's guess (PET-MAD or PET-OMat) where that lies near the starting structure, and from the starting structure too where the guess goes far. A few collinear magnetic orders are tried wherever a moment survives, and the relaxation keeps the starting symmetry unless such an order lowers it. All this is at 0 K, for perfectly ordered crystals, without zero-point energy, spin–orbit coupling, a Hubbard U or long-range dispersion forces. VASP gives the energies, forces and stresses, and our own optimiser moves the atoms and the cell, with the stress corrected for the finite cutoff."}, "values": {"volume_Å3_per_atom": 15.08, "density_g_per_cm3": 12.29, "formation_energy_eV_per_atom": -0.687, "cohesive_energy_eV_per_atom": 5.85, "band_gap_eV": 0.0, "magnetic_order": "none"}, "structure": {"cell": {"a": 5.625, "b": 3.603, "c": 5.95}, "sites": [["Pt", "4c", 0.007, 0.25, 0.1938], ["Si", "4c", 0.3222, 0.25, 0.9179]], "relaxed_in": "r²SCAN", "starting_structure": "a measured one from the Crystallography Open Database", "before_relaxation": {"space_group": "Pnma", "cell": {"a": 5.577, "b": 3.587, "c": 5.916}, "sites": [["Pt", "4c", 0.0044, 0.25, 0.1922], ["Si", "4c", 0.323, 0.25, 0.917]]}}, "measured": ["Measured at an unlisted temperature: a = 5.577 Å, b = 3.587 Å and c = 5.916 Å (Graeber et al., Acta Crystallographica B 29, 1991, 1973; COD 2106969). The relaxed volume is 1.9% larger. In the measured cell, the relaxed fractional coordinates put every atom within 0.02 Å of its measured place."], "notes_on_the_results": {"notes": ["Relaxed PtSi: space group Pnma, 8 atoms in the primitive cell, 15.08 Å³ per atom, 12.29 g/cm³", "Neighbours: Pt has 6 Si at 2.42 to 2.67 Å and 4 Pt (2 at 2.89 and 2 at 2.93 Å). Si has 6 Pt at 2.42 to 2.67 Å and 2 Si at 2.86 Å.", "Formation energy: −0.687 eV per atom, from fcc Pt (space group Fm-3m) and Si (space group Fd-3m).", "Cohesive energy: 5.85 eV per atom, from free atoms. The elements' own are Pt 5.65, Si 4.67. These all leave out spin–orbit coupling, which usually lowers a free atom's energy more than a bound one's, and so would probably lower the crystal's cohesive energy by up to about 0.28 eV per atom.", "Magnetism: no moments. No lower state came from starting with parallel spins.", "Band gap (r²SCAN): none, so it is a metal. Its electrons could fill whole bands, but these overlap the next by at least 1.71 eV. The density of states at the Fermi level, averaged over about 0.1 eV, is 0.23 per eV per atom."]}, "run_times": {"this_calculation": ["VASP, r²SCAN single point, 4 runs (8 atoms): from 54 s (54 k-points, spin-polarised, light settings) to 2.3 min (400 k-points) on 4 vCPUs, summing to 6.6 min.", "The learned potential PET-OMat, finite-difference Hessian to precondition DFT's relaxation, 2 runs (8 atoms): 8 to 9 s each on 4 vCPUs (Intel Xeon).", "VASP, r²SCAN relaxation, 2 runs (8 atoms): 2.0 min (160 k-points, 4 steps) and 3.0 min (400 k-points, 3 steps) on 16 vCPUs (AMD EPYC).", "VASP, r²SCAN single point with band energies (8 atoms, 400 k-points, bands at 198 k-points): 2.6 min on 16 vCPUs (AMD EPYC).", "Together these used 2.5 vCPU-hours."]}}